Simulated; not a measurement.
{"formula": "Sr3TiO5", "space_group": "I4/mcm", "property": "infrared spectrum", "method": {"name": "r²SCAN, from the harmonic vibrations at Γ and the Born charges", "program": "dft", "known_error": "In our tests of r²SCAN on 200 measured infrared and Raman lines of 41 crystals, half of the frequencies were within 1.6% and nine in ten within 7%, soft ones worst, but no intensity was compared with a measurement."}, "notes": ["By symmetry, the optical modes are 3A1g + 2B1g + 4B2g + 6Eg, seen in Raman spectra alone; 5A2u + 8Eu, seen in infrared spectra alone; and 2A1u + 3A2g + 3B1u + B2u, seen in neither.", "Only a few kinds of bond are examined in naming a mode's motion, so it may also stretch others.", "The lines are at their harmonic, transverse frequencies, and a negative one is imaginary. Stability away from Γ wasn't calculated. Intensities are areas, averaged over directions and for a mole of the formula as it's written. A relative one has the largest as 100, and is null where symmetry forbids the line. Brackets give the direction of the field that is absorbed. Only the main shares of the kinetic energy are given.", "The remaining notes are on the crystal's structure and ground state.", "In a wide-gap oxide of Ti, V, Nb, Ta, Mo or W, the gap in r²SCAN is typically 0 to 15% below the measured edge of absorption, by our tests."], "caution": "Some of these results are doubtful; see the notes after them.", "structure": {"cell": {"a": 6.897, "c": 11.448}, "sites": [["Sr", "4a", 0, 0, 0.25], ["Sr", "8h", 0.1791, 0.6791, 0], ["Ti", "4b", 0, 0.5, 0.25], ["O", "4c", 0, 0, 0], ["O", "16l", 0.1453, 0.6453, 0.3474]], "relaxed_in": "r²SCAN", "starting_structure": "a calculated one from the Alexandria database"}, "values": {"infrared_active_lines": 13, "strongest_line_cm-1": null, "as_calculated_for_the_unstable_structure": {"strongest_line_cm-1": 750, "its_intensity_km_per_mol": 1821, "total_intensity_km_per_mol": 6202, "highest_polar_longitudinal_frequency_cm-1": 847, "lines": [{"frequency_cm-1": -80, "symmetry": "A2u (∥ c)", "relative_intensity": 19, "raman_active": false, "kinetic_energy": "Sr 61%, O 36%"}, {"frequency_cm-1": -38, "symmetry": "A2g", "relative_intensity": null, "raman_active": false, "kinetic_energy": "Sr 82%, O 18%"}, {"frequency_cm-1": 57, "symmetry": "Eu (⊥ c)", "relative_intensity": 0, "raman_active": false, "kinetic_energy": "O 82%, Sr 17%", "motion": "turns TiO₄ groups"}, {"frequency_cm-1": 86, "symmetry": "B1g", "relative_intensity": null, "raman_active": true, "kinetic_energy": "Sr 100%"}, {"frequency_cm-1": 90, "symmetry": "Eg", "relative_intensity": null, "raman_active": true, "kinetic_energy": "Sr 97%"}, {"frequency_cm-1": 103, "symmetry": "Eu (⊥ c)", "relative_intensity": 24, "raman_active": false, "kinetic_energy": "Sr 73%, O 24%"}, {"frequency_cm-1": 108, "symmetry": "A2g", "relative_intensity": null, "raman_active": false, "kinetic_energy": "Sr 52%, O 48%"}, {"frequency_cm-1": 112, "symmetry": "B2u", "relative_intensity": null, "raman_active": false, "kinetic_energy": "O 100%", "motion": "turns TiO₄ groups"}, {"frequency_cm-1": 113, "symmetry": "Eg", "relative_intensity": null, "raman_active": true, "kinetic_energy": "Sr 64%, Ti 22%"}, {"frequency_cm-1": 128, "symmetry": "A1u", "relative_intensity": null, "raman_active": false, "kinetic_energy": "O 100%"}, {"frequency_cm-1": 143, "symmetry": "B1u", "relative_intensity": null, "raman_active": false, "kinetic_energy": "Sr 99%"}, {"frequency_cm-1": 145, "symmetry": "Eu (⊥ c)", "relative_intensity": 27, "raman_active": false, "kinetic_energy": "Sr 53%, O 37%"}, {"frequency_cm-1": 148, "symmetry": "A1g", "relative_intensity": null, "raman_active": true, "kinetic_energy": "Sr 99%"}, {"frequency_cm-1": 160, "symmetry": "Eg", "relative_intensity": null, "raman_active": true, "kinetic_energy": "O 80%, Sr 17%"}, {"frequency_cm-1": 168, "symmetry": "B2g", "relative_intensity": null, "raman_active": true, "kinetic_energy": "Sr 68%, Ti 20%"}, {"frequency_cm-1": 172, "symmetry": "Eu (⊥ c)", "relative_intensity": 16, "raman_active": false, "kinetic_energy": "Sr 84%, O 16%"}, {"frequency_cm-1": 181, "symmetry": "A2u (∥ c)", "relative_intensity": 11, "raman_active": false, "kinetic_energy": "O 71%, Sr 19%"}, {"frequency_cm-1": 183, "symmetry": "Eg", "relative_intensity": null, "raman_active": true, "kinetic_energy": "O 69%, Ti 18%"}, {"frequency_cm-1": 213, "symmetry": "A2u (∥ c)", "relative_intensity": 25, "raman_active": false, "kinetic_energy": "O 54%, Sr 44%"}, {"frequency_cm-1": 239, "symmetry": "A2g", "relative_intensity": null, "raman_active": false, "kinetic_energy": "Sr 66%, O 34%"}, {"frequency_cm-1": 244, "symmetry": "B2g", "relative_intensity": null, "raman_active": true, "kinetic_energy": "O 50%, Sr 27%, Ti 22%", "motion": "shifts TiO₄ groups"}, {"frequency_cm-1": 255, "symmetry": "B1g", "relative_intensity": null, "raman_active": true, "kinetic_energy": "O 100%", "motion": "bends TiO₄ groups"}, {"frequency_cm-1": 269, "symmetry": "B1u", "relative_intensity": null, "raman_active": false, "kinetic_energy": "O 99%", "motion": "bends TiO₄ groups"}, {"frequency_cm-1": 302, "symmetry": "Eu (⊥ c)", "relative_intensity": 0, "raman_active": false, "kinetic_energy": "O 75%, Ti 21%"}, {"frequency_cm-1": 305, "symmetry": "Eu (⊥ c)", "relative_intensity": 43, "raman_active": false, "kinetic_energy": "O 90%"}, {"frequency_cm-1": 343, "symmetry": "Eg", "relative_intensity": null, "raman_active": true, "kinetic_energy": "O 68%, Ti 22%", "motion": "bends TiO₄ groups"}, {"frequency_cm-1": 344, "symmetry": "A2u (∥ c)", "relative_intensity": 0, "raman_active": false, "kinetic_energy": "O 53%, Ti 38%", "motion": "bends TiO₄ groups"}, {"frequency_cm-1": 357, "symmetry": "A1u", "relative_intensity": null, "raman_active": false, "kinetic_energy": "O 100%", "motion": "bends TiO₄ groups"}, {"frequency_cm-1": 367, "symmetry": "A1g", "relative_intensity": null, "raman_active": true, "kinetic_energy": "O 99%", "motion": "bends TiO₄ groups"}, {"frequency_cm-1": 400, "symmetry": "B2g", "relative_intensity": null, "raman_active": true, "kinetic_energy": "O 70%, Ti 25%", "motion": "bends TiO₄ groups"}, {"frequency_cm-1": 407, "symmetry": "Eu (⊥ c)", "relative_intensity": 1, "raman_active": false, "kinetic_energy": "O 83%, Ti 15%"}, {"frequency_cm-1": 750, "symmetry": "Eg", "relative_intensity": null, "raman_active": true, "kinetic_energy": "O 66%, Ti 33%", "motion": "stretches Ti–O antisymmetrically"}, {"frequency_cm-1": 750, "symmetry": "Eu (⊥ c)", "relative_intensity": 100, "raman_active": false, "kinetic_energy": "O 73%, Ti 27%", "motion": "stretches Ti–O antisymmetrically"}, {"frequency_cm-1": 751, "symmetry": "B2g", "relative_intensity": null, "raman_active": true, "kinetic_energy": "O 68%, Ti 32%", "motion": "stretches Ti–O antisymmetrically"}, {"frequency_cm-1": 751, "symmetry": "A2u (∥ c)", "relative_intensity": 74, "raman_active": false, "kinetic_energy": "O 65%, Ti 34%", "motion": "stretches Ti–O antisymmetrically"}, {"frequency_cm-1": 800, "symmetry": "A1g", "relative_intensity": null, "raman_active": true, "kinetic_energy": "O 100%", "motion": "stretches Ti–O symmetrically"}, {"frequency_cm-1": 803, "symmetry": "B1u", "relative_intensity": null, "raman_active": false, "kinetic_energy": "O 100%", "motion": "stretches Ti–O symmetrically"}]}}, "ground_state": {"method": "r²SCAN", "program": "dft", "energy_above_hull_meV_per_atom": 64, "magnetic_order": "none"}, "notes_on_the_results": {"notes": ["No line or strength counts as a value, since the structure is unstable.", "The Born charges, as means over directions and each element's atoms, are 2.53 for Sr, 3.30 for Ti and −2.18 for O. A line's dipole needn't follow from the mean Born charges, since their principal values run from −3.31 to −1.47 for O.", "An imaginary frequency means that in r²SCAN the crystal would distort along that vibration. Moving the atoms along the vibration at 80i cm⁻¹ would lower the space group to I4cm."]}, "run_times": {"this_property": ["r²SCAN DFPT Γ-point phonons, permittivity and Born charges with their ground state (18 atoms, 32 k-points, further k-points of its own for the field's response): 28 s on 16 vCPUs (AMD EPYC)."]}}